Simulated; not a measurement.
{"formula": "SiTe", "space_group": "C2", "property": "phonon spectrum", "method": {"name": "harmonic phonons by finite displacements in r²SCAN+rVV10", "program": "Our DFT code for the forces and phonopy 4.13 for the interpolation, with our own scripts for the force constants and sums", "known_error": "In our tests of r²SCAN, 11 of 136 crystals with a measured structure had an imaginary mode, and in 7 crystals whose lowest mode was at 20i to 73i cm⁻¹, VASP's lay within 9 cm⁻¹ of it."}, "notes": ["The force constants are from frozen waves at 6 distinct wavevectors, on a superlattice that is at least 8 Å across.", "The LO–TO splitting is from Born charges and ε∞ found by perturbation theory in our DFT code with r²SCAN.", "The optical frequencies at Γ are without the shift of the longitudinal modes.", "The zone's boundary is listed only where a wave doubles the cell.", "The dispersion's lines are in the reciprocal axes of the conventional cell, and run from Γ up to the wave that doubles the primitive cell. A point with * is interpolated, which is least sure for the lowest branches, and can make a real mode imaginary. At ζ = 0 the longitudinal modes have their shift for that direction. On a superlattice under 10 Å across, a low mode with * can be off by half or more, as one was in our test of HfVGe.", "A negative frequency is an imaginary one.", "Wavevectors q are in the reciprocal axes of the conventional cell.", "The values leave out spin–orbit coupling.", "The remaining notes are on the crystal's structure and ground state.", "Without spin–orbit coupling, a narrow gap in r²SCAN+rVV10 of a compound of Sb, Te, Hg or Tl can be too wide as well as too narrow."], "caution": "Some of these results are doubtful; see the notes after them.", "values": {"has_imaginary_modes": true, "most_imaginary_frequency_cm-1": -45, "most_imaginary_at": "q = (1, 0, 0)", "highest_frequency_cm-1": 501, "optical_frequencies_at_gamma_cm-1": [45, 84, 105, 153, 261, 312, 365, 428, 487], "highest_longitudinal_frequency_at_gamma_cm-1": 491, "frequencies_at_zone_boundary_cm-1": {"q = (1, 0, 0)": [-45, 13, 21, 52, 96, 104, 110, 316, 319, 381, 399, 501], "q = (1, 0, 1/2)": [-36, 18, 30, 43, 95, 104, 112, 318, 319, 380, 399, 498], "q = (0, 0, 1/2)": [13, 28, 38, 43, 86, 102, 153, 261, 312, 365, 428, 488], "q = (1/2, 1/2, 0)": [53, 55, 66, 89, 91, 123, 234, 285, 315, 363, 422, 428], "q = (1/2, 1/2, 1/2)": [57, 59, 70, 86, 91, 119, 233, 277, 316, 362, 422, 427]}, "dispersion_cm-1": {"(ζ, 0, 0)": {"ζ = 0": [0, 0, 0, 45, 84, 105, 153, 285, 312, 365, 428, 491], "ζ = 1/4*": [-11, 20, 34, 41, 81, 101, 150, 289, 313, 367, 424, 492], "ζ = 1/2*": [-25, 25, 38, 59, 75, 94, 140, 299, 316, 372, 415, 496], "ζ = 3/4*": [-40, 16, 33, 56, 88, 93, 125, 311, 318, 379, 404, 500], "ζ = 1": [-45, 13, 21, 52, 96, 104, 110, 316, 319, 381, 399, 501]}, "(0, ζ, 0)": {"ζ = 0": [0, 0, 0, 45, 96, 105, 154, 261, 312, 365, 429, 487], "ζ = 1/4*": [23, 33, 61, 69, 97, 134, 199, 253, 313, 362, 418, 470], "ζ = 1/2*": [55, 67, 68, 85, 86, 122, 242, 278, 315, 363, 418, 431], "ζ = 3/4*": [38, 52, 72, 85, 91, 106, 172, 303, 317, 374, 390, 481], "ζ = 1": [-45, 13, 21, 52, 96, 104, 110, 316, 319, 381, 399, 501]}, "(0, 0, ζ)": {"ζ = 0": [0, 0, 0, 45, 84, 105, 153, 261, 312, 367, 428, 487], "ζ = 1/24*": [-1, 4, 5, 45, 84, 105, 153, 261, 312, 367, 428, 487], "ζ = 1/8*": [4, 10, 14, 45, 85, 105, 153, 261, 312, 367, 428, 487], "ζ = 1/4*": [9, 20, 27, 44, 86, 104, 153, 261, 312, 366, 428, 487], "ζ = 3/8*": [12, 26, 35, 44, 86, 102, 153, 261, 312, 365, 428, 488], "ζ = 1/2": [13, 28, 38, 43, 86, 102, 153, 261, 312, 365, 428, 488]}}, "density_of_states": {"bin_width_cm-1": 40, "percent_of_modes": [8, 21, 17, 6, 2, 3, 4, 13, 0, 10, 8, 4, 4], "percent_imaginary": 0.6}, "mean_frequency_cm-1": null, "zero_point_energy_meV_per_atom": null, "vibrational_entropy_J_per_K_mol_atoms": null, "isochoric_heat_capacity_J_per_K_mol_atoms": null}, "structure": {"cell": {"a": 8.525, "b": 4.097, "c": 7.482, "beta": 109.34}, "sites": [["Si", "4c", 0.1798, 0, 0.4995], ["Te", "4c", 0.0826, 0.9346, 0.7833]], "relaxed_in": "r²SCAN+rVV10", "starting_structure": "a calculated one from the Alexandria database"}, "ground_state": {"method": "r²SCAN+rVV10", "program": "our DFT code", "energy_above_hull_meV_per_atom": 112, "magnetic_order": "none"}, "notes_on_the_results": {"notes": ["There are imaginary modes at 2 of the 6 wavevectors that were calculated. The lowest calculated mode is 45i cm⁻¹ at the zone-boundary point q = (1, 0, 0). It has 88% of its kinetic energy on Si and 12% on Te, and moves the atoms mostly along b. Si moves furthest. So the crystal would distort at 0 K, unless zero-point motion prevents it. Heat can make such a structure stable, which harmonic phonons can't show.", "The sums over the modes don't count as values, since they need every mode to be real. With every imaginary mode, which is 0.6% of all, taken as a real one of the same size, the sums over the zone give a mean frequency of 204 cm⁻¹, a zero-point energy of 37.9 meV per atom, and at 298 K an entropy of 35.9 and a heat capacity of 22.3 J/(K·mol of atoms). The lowest gap in the spectrum runs from 319 to 360 cm⁻¹.", "The remaining notes are on the crystal's structure and ground state.", "Another structure of this formula, one from Alexandria in space group Cmc2_1, lies 54 meV per atom below the crystal."]}, "run_times": {"this_property": ["Our DFT code, r²SCAN+rVV10 single point (4 atoms, 512 k-points): 22 s on 4 vCPUs (AMD EPYC).", "Our DFT code, r²SCAN+rVV10 single point, 54 runs: from 6 s (4 atoms, 512 k-points) to 21 s (8 atoms, 256 k-points) on 16 vCPUs, summing to 13 min.", "Our DFT code, r²SCAN DFPT permittivity and Born charges with their ground state (4 atoms, 192 k-points, 1,372-point k-mesh for the density and further k-points of its own for the field's response): 35 s on 16 vCPUs (AMD EPYC).", "phonopy, phonon spectrum and thermal properties from given force constants (4 atoms): 2 s on 4 vCPUs (AMD EPYC).", "phonopy, phonon density of states from given force constants (4 atoms): 2 s on 4 vCPUs (AMD EPYC).", "phonopy, phonon dispersion from given force constants (4 atoms): 2 s on 4 vCPUs (AMD EPYC).", "Together these used 3.6 vCPU-hours."]}}